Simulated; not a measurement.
{"formula": "K3MnRe2O9", "space_group": "P-3m1", "property": "optical response and colour of a metal", "method": {"name": "r²SCAN+U (U = 1.7 eV on Mn)", "program": "dft", "known_error": "In our tests on 21 metals, its reflectance near 633 nm missed the measured one by 4 percentage points in the median, but by 19 to 28 in copper, TiN and AuAl₂, and in an earlier test by 38 in VN."}, "notes": ["The spectrum is that of independent particles, without local fields or spin–orbit coupling. The free electrons' damping isn't calculated, but taken as 0.1 eV. The transitions between bands are smeared by 0.1 eV, and their lifetimes, which would smooth peaks and dips, are left out.", "A reflectance is a flat surface's at normal incidence, and the colour is that of its mirror reflection in daylight. They and ε are means over polarisations. The film is free-standing and has that mean ε, and the sunlight is AM1.5G. The sphere is far smaller than the wavelength, and a value for a range is a mean over photon energy.", "These are the figures of the magnetic order that is given, and can change much with that order. The plasma energy and colour can be far off if the moments are false.", "The lowest plasmon is taken as the first energy at which ε₁ rises through zero with an ε₂ under 2, or under 5 if that zero is sharp. The strongest peak of energy loss can lie far higher.", "The remaining notes are on the crystal's structure and ground state.", "r²SCAN+U can choose the wrong magnetic order, or give one to a crystal that really has none."], "caution": "The crystal's structure or ground state is in some doubt; see the notes after the results.", "structure": {"cell": {"a": 5.6, "c": 6.927}, "sites": [["K", "1a", 0, 0, 0], ["K", "2d", "1/3", "2/3", 0.3353], ["Mn", "1b", 0, 0, 0.5], ["Re", "2d", "1/3", "2/3", 0.8297], ["O", "3e", 0.5, 0, 0], ["O", "6i", 0.1762, 0.8238, 0.6869]], "relaxed_in": "r²SCAN+U (U = 1.7 eV on Mn)", "starting_structure": "a calculated one from the Alexandria database"}, "values": {"unscreened_plasma_energy_of_free_electrons_eV": 2.05, "least_unscreened_plasma_energy_over_polarisations_eV": 1.59, "polarisation_of_plasmon_and_onset": "across c", "lowest_plasmon_eV": 1.08, "interband_onset_eV": null, "width_of_clear_window_above_plasmon_eV": 0.0, "reflectance_percent": {"450 nm": 25, "550 nm": 17, "633 nm": 14, "650 nm": 13}, "permittivity_at_633_nm": {"ε1": 4.6, "ε2": 0.55}, "interband_ε2": {"0.5 eV": 2.0, "0.75 eV": 1.6, "1 eV": 3.7, "1.25 eV": 2.3, "1.5 eV": 1.0, "2 eV": 0.45, "3 eV": 5.6, "5 eV": 2.6}, "colour_CIELAB": {"L*": 48, "a*": 1, "b*": -15, "C*": 15}, "sunlight_absorbed_by_an_opaque_piece_percent": 78, "daylight_through_a_10_nm_film_percent": 89, "width_of_hyperbolic_range_eV": 0.21, "absorption_of_a_small_sphere_in_water_um2_per_um3": {"400 to 700 nm": 2.3, "700 to 1350 nm": 8.0}, "mean_interband_ε2_from_800_to_2500_nm": 2.2}, "ground_state": {"method": "r²SCAN+U", "program": "dft", "energy_above_hull_meV_per_atom": 36, "magnetic_order": "ferromagnetic"}, "notes_on_the_results": {"notes": ["The free electrons' plasma energy is 2.05 eV (2.2 across c and 1.6 along c). The plasmon is given for light polarised across c, where the crystal conducts best. With the transitions between bands, the lowest plasmon lies at 1.08 eV, where that polarisation's ε₁ rises through zero and ε₂, with the free electrons' part, is 2.0. By axis, the lowest plasmons are: 1.08 eV across c and 0.57 eV along c.", "Up to 8 eV, the mean ε₂ of the transitions between bands has local peaks of 4.0 at 1.0 eV, 9.0 at 4.1 eV and 2.9 at 7.2 eV. For light polarised across c, the ε₂ of the transitions between bands is already over 1 at 0.3 eV, the lowest energy that is looked at, so no onset is given. But it falls under 1 higher up. Counting only energies below 5 eV, it stays there longest from 1.33 eV, and that stretch ends at 2.84 eV. It is over 1 at the plasmon, so no clear window, in which it would stay under 1, opens there.", "Between 0.5 and 5 eV, a small sphere of it in water absorbs with its most prominent peak at 4.87 eV, where its cross-section for each volume is 84 μm² per μm³ and ε is −0.97 + 3.7i for the polarisation that absorbs most. The sphere's plasmon needs ε₁ near −3.5 and a small ε₂.", "From 0.60 eV to 0.81 eV the crystal is hyperbolic: ε₁ is negative for one polarisation and positive for another, and in both larger in size than ε₂. The loss matters least at 0.67 eV, where ε is −7.9 + 2.6i across c and 4.3 + 1.4i along c. Its lower end is set by the positive ε₁, and just beyond it ε is 0.95 + 1.4i along c. Its upper end is set by the negative ε₁, and just beyond it ε is −2.5 + 2.7i across c.", "The remaining notes are on the crystal's structure and ground state.", "The Mn ions lie on a symmetry axis and, by a rough count from the net moment, may have their d level partly filled. Uniform strains that split it led to no clearly lower state, but no run started from a Jahn–Teller distortion that alternates from ion to ion. So r²SCAN+U could have missed a gap that needs such a distortion, or an order of the orbitals or charges.", "The ground state's Fermi level lies about 0.8 eV above a gap of about 0.4 eV, with 1 electron between them for every 15 atoms.", "The crystal comes out as a metal with its U, which suits insulators: a U favours moments, and an order of charges or orbitals that would open a gap can be missed."]}, "run_times": {"this_property": ["r²SCAN+U single point with independent-particle optics (15 atoms, 864 k-points, 140 bands, k·p interpolation between the k-points, spin-polarised): 2.0 min on 16 vCPUs (Intel Xeon)."]}}